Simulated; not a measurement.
{"material": "amorphous Ti₆₆Hf₁₉Y₁₅ oxide", "nominal_atomic_percent": {"Hf": 6.5, "O": 65.81, "Ti": 22.56, "Y": 5.13}, "how_its_cells_were_made": "The learned potential PET-MAD-S 1.6 cooled 6 melts of about 100 atoms (starting temperature 3000 to 3400 K) at 67 to 75 K/ps, with its pressure corrected to DFT's, to 45% of their starting temperature, and then to 300 K in a few ps. VASP, in r²SCAN+rVV10 without spin, then relaxed each glass's atoms and volume at 0 K. Springs kept the hot anions from pairing. So fast a quench leaves more disorder than a real glass has, and the composition may really crystallise or unmix.", "cells": 6, "density": {"method": "The volume that VASP's r²SCAN+rVV10 gave after the learned potential's quench.", "known_error": "It was 4% from the measured density (root mean square) in 45 oxide glasses and dense films.", "g_per_cm3": 5.34}, "thermal_conductivity": {"method": "Calculated by the harmonic theory of Allen and Feldman, in r²SCAN+rVV10 without spin, by our plane-wave PAW DFT code. That relaxed each cell's atoms again at its volume, to 0.003 eV/Å, and found its force constants by perturbation theory, at 500 eV and Γ. They were interpolated to 4×4×4 wavevectors, with the long-ranged forces of the Born charges. A mode's diffusivity sums its couplings to the others by the heat flux, and we gave that sum's delta function a Gaussian's standard deviation of 1.2 meV, which is four spacings of the lower half of the modes. The modes have Bose–Einstein statistics, and the structure is frozen at every temperature. Anharmonicity, the long free paths of sound waves, any electrons' heat and a film's interfaces are left out.", "known_error": "It usually reads low, and it failed its check on films. For about 55 bulk oxide glasses at room temperature, it gave a median 0.8 of the measured value, and 0.65 to 1.1 for eight in ten. About a quarter of those were measured as diffusivities, which we multiplied by our own heat capacities. For 19 oxide and nitride films the median was 0.8 too, but that range was 0.5 to 1.6, and it predicted the changes between one laboratory's films no better than assuming none. In–Zn and In–Ga–Zn oxides read 0.45 to 0.75, and no oxide of Hf or Zr could be checked. Other temperatures are nearly unchecked, and the cold values can be much lower still, as Si₃N₄'s was at 100 K.", "numerical_tests": "In tests on three to fourteen oxide cells each, other k-points, a higher cutoff or HSE06 moved the value at 300 K by under 2%. Twice the atoms moved Al₂O₃'s by 2%, and SiO₂'s by −1 ± 8%. VASP's force constants, with our own sum, agreed within 3% in two cells.", "at_300_k_w_per_m_k": 1.03, "its_standard_error_over_the_cells": 0.02, "by_cell_at_300_k_w_per_m_k": {"1": 1.07, "2": 1.07, "3": 1.01, "4": 1.05, "5": 0.945, "6": 1.02}, "thermal_diffusivity_at_300_k_mm2_per_s": 0.391, "by_temperature_w_per_m_k": {"100 K": 0.455, "150 K": 0.67, "200 K": 0.829, "250 K": 0.944, "300 K": 1.03, "400 K": 1.13, "500 K": 1.19, "600 K": 1.22}}, "minimum_thermal_conductivity": {"method": "Cahill and Pohl's formula, for comparison, with the speeds of sound from Voigt's averages of VASP's r²SCAN+rVV10 elastic constants. For those a learned potential proposed how the ions follow a strain.", "known_error": "For about 75 oxides and nitrides, the value at 300 K was a median 1.0 times the measured one, and 0.7 to 1.6 for eight in ten. Such cells' Young's moduli average about a fifth under the measured ones, so the speeds are probably a tenth low.", "longitudinal_and_transverse_speeds_km_per_s": [5.98, 3.07], "at_300_k_w_per_m_k": 1.1, "at_high_temperature_w_per_m_k": 1.3}, "thermodynamics": {"method": "Our harmonic sums over the same r²SCAN+rVV10 modes of our DFT code, at constant volume.", "known_error": "They weren't checked against measurements. They leave out anharmonicity, expansion, the glass transition and the configurational entropy.", "heat_capacity_j_per_g_k": {"100 K": 0.185, "150 K": 0.293, "200 K": 0.379, "250 K": 0.444, "300 K": 0.492, "400 K": 0.553, "500 K": 0.588, "600 K": 0.609}, "vibrational_entropy_at_300_k_j_per_k_and_mole_of_atoms": 18.2, "zero_point_energy_mev_per_atom": 71.9}, "vibrations": {"method": "Our sums over the same harmonic r²SCAN+rVV10 modes and Allen–Feldman diffusivities of our DFT code, with the cells pooled. A participation ratio is 1 where all atoms share a mode's energy equally.", "known_error": "They weren't checked against measurements. In four cells of various glasses, VASP's wavenumbers agreed within about 5 cm⁻¹ (root mean square). So small a cell describes the lowest band poorly, and overstates a localised mode's participation ratio.", "columns": ["per cent of the modes", "their mean diffusivity in mm²/s", "per cent of the conductivity at 300 K", "their mean participation ratio at Γ", "per cent of the infrared intensity at Γ, by the Born charges of every cell"], "by_wavenumber_per_cm": {"0 to 50": [1.1, 1.081, 4.0, 0.23, 0.1], "50 to 100": [5.6, 0.554, 10.6, 0.2, 0.9], "100 to 150": [7.8, 0.45, 11.8, 0.28, 2.1], "150 to 200": [8.3, 0.428, 11.6, 0.4, 4.3], "200 to 250": [8.6, 0.401, 10.8, 0.45, 7.3], "250 to 300": [8.7, 0.392, 10.2, 0.45, 10.1], "300 to 350": [8.3, 0.371, 8.7, 0.46, 10.8], "350 to 400": [7.9, 0.362, 7.6, 0.45, 9.9], "400 to 450": [7.4, 0.328, 6.0, 0.4, 9.9], "450 to 500": [6.9, 0.295, 4.7, 0.39, 9.9], "500 to 550": [6.2, 0.292, 3.8, 0.35, 9.8], "550 to 600": [5.4, 0.292, 3.0, 0.34, 8.0], "600 to 650": [4.5, 0.313, 2.4, 0.33, 5.8], "650 to 700": [3.3, 0.302, 1.5, 0.3, 3.8], "700 to 750": [2.9, 0.29, 1.2, 0.29, 2.3], "750 to 800": [3.1, 0.277, 1.1, 0.25, 1.9], "800 to 850": [2.2, 0.303, 0.7, 0.18, 1.8], "850 to 900": [1.6, 0.19, 0.3, 0.1, 1.1], "900 to 950": [0.3, 0.096, 0.0, 0.04, 0.3]}}, "dielectric_response": {"method": "Perturbation theory in r²SCAN+rVV10 by our DFT code, on a shifted 2×2×2 mesh, with the ions' part from the harmonic modes at Γ. One soft mode can dominate that part in a cell, so these are medians over every cell.", "known_error": "These weren't themselves checked against measurements. In 356 oxide cells both constants were a median 2% above those of a method in VASP, whose static constant erred by about 25% against measured oxides. That one was 1.6 to 1.8 times too high for five of nine films with much La or Zr, and only 0.4 to 0.6 of the four highest measured constants, those of Nb₂O₅, SrTa₂O₆, LaLuO₃ and a bismuth borate.", "electronic_dielectric_constant": 5.18, "static_dielectric_constant": 27.8, "mean_born_charges_e": {"Hf": 5.26, "O": -2.58, "Ti": 5.04, "Y": 4.17}}, "run_times": ["r²SCAN+rVV10 relaxation, perturbation theory with a field and Allen–Feldman sums in our DFT code, 6 runs (97 to 102 atoms): 493 to 680 s each on 16 vCPUs (AMD EPYC)."]}